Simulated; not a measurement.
{"formula": "CsMnCl3·2H2O", "space_group": "Pcca", "property": "electric field gradients and quadrupole couplings", "method": {"name": "r²SCAN+U (U = 1.7 eV on Mn)", "program": "dft", "known_error": "In our tests on 74 crystals, none a known magnet or with a U, 83 quadrupole couplings lay typically 10% from the measured ones, but small ones can be far off, and in four salts with nearly degenerate d orbitals Fe's Mössbauer splittings were mostly 1.6 to 3 times too large."}, "notes": ["The gradients are for atoms at rest. Vzz is the tensor's principal value of largest size. A coupling is the size of eQVzz/h, for the isotope's tabulated quadrupole moment Q (Stone, IAEA, INDC(NDS)-0833, 2021). A site's number counts its element's sites in the structure's order.", "The gradients are those of the magnetic state, whose order, uneven filling of the orbitals or slight distortion can give a site a gradient or an asymmetry that the structure's symmetry forbids. Where it makes a site's atoms differ, the largest is given. An NQR line leaves out the hyperfine field of that order, which would split it.", "Our tests had no ²H. Where water or a CH₃, NH₃ or NH₄ group turns, a measured coupling is an average, and can be far smaller.", "The remaining notes are on the crystal's structure and ground state.", "In our tests on five chlorides and bromides, the gap in r²SCAN with a U was up to 1.5 eV too narrow.", "r²SCAN+U can choose the wrong magnetic order, or give one to a crystal that really has none."], "caution": "Some of these results are doubtful; see the notes after them.", "structure": {"cell": {"a": 9.053, "b": 7.314, "c": 11.481}, "sites": [["Cs", "4d", 0.25, 0, 0.1482], ["Mn", "4c", 0, 0.4711, 0.25], ["O", "8f", 0.0705, 0.312, 0.87], ["H", "8f", 0.0227, 0.3069, 0.9462], ["H", "8f", 0.1766, 0.3016, 0.8847], ["Cl", "4e", 0.25, 0.5, 0.1499], ["Cl", "8f", 0.0896, 0.2268, 0.3915]], "relaxed_in": "r²SCAN+U (U = 1.7 eV on Mn)", "starting_structure": "a measured one from the Crystallography Open Database"}, "values": {"sites": {"Cs": {"Vzz_1e21_V_per_m2": -4.06, "asymmetry": 0.27, "isotope": "133Cs", "quadrupole_coupling_size_MHz": 0.337, "highest_NQR_line_MHz": 0.072}, "Mn": {"Vzz_1e21_V_per_m2": 1.64, "asymmetry": 0.25, "isotope": "55Mn", "quadrupole_coupling_size_MHz": 13.1, "highest_NQR_line_MHz": 3.88}, "O": {"Vzz_1e21_V_per_m2": -14.0, "asymmetry": 0.73, "isotope": "17O", "quadrupole_coupling_size_MHz": 8.69, "highest_NQR_line_MHz": 2.4}, "H1": {"Vzz_1e21_V_per_m2": 3.65, "asymmetry": 0.12, "isotope": "2H", "quadrupole_coupling_size_MHz": 0.252, "highest_NQR_line_MHz": 0.197}, "H2": {"Vzz_1e21_V_per_m2": 3.63, "asymmetry": 0.13, "isotope": "2H", "quadrupole_coupling_size_MHz": 0.251, "highest_NQR_line_MHz": 0.196}, "Cl1": {"Vzz_1e21_V_per_m2": 6.5, "asymmetry": 0.29, "Vzz_axis": "at 27° to its shortest bond (to Mn)", "isotope": "35Cl", "quadrupole_coupling_size_MHz": 12.8, "highest_NQR_line_MHz": 6.51}, "Cl2": {"Vzz_1e21_V_per_m2": 3.82, "asymmetry": 0.88, "Vzz_axis": "at 82° to the line to its nearest atom, an H", "isotope": "35Cl", "quadrupole_coupling_size_MHz": 7.55, "highest_NQR_line_MHz": 4.23}}}, "ground_state": {"method": "r²SCAN+U", "program": "dft", "energy_above_hull_meV_per_atom": 0, "magnetic_order": "antiferromagnetic"}, "notes_on_the_results": {"notes": ["By Löwdin's projections, Cl1's p orbital along the axis of Vzz holds 1.83 electrons, and the two across it 1.90 each on average; Cl2's p orbital along the axis of Vzz holds 1.84 electrons, and the two across it 1.87 each on average. These counts move charge from anions to cations, so they compare only between sites with like neighbours, and to about 0.03 electron. In our tests an imbalance of under 0.2 electron followed the gradient poorly.", "Where the asymmetry is near 1, Vzz's sign and axis say little."]}, "run_times": {"this_property": ["r²SCAN+U single point with electric field gradients (44 atoms, 60 k-points, spin-polarised): 98 s on 16 vCPUs (AMD EPYC).", "r²SCAN+U single point (44 atoms, 60 k-points, spin-polarised): 2.2 min on 16 vCPUs (AMD EPYC).", "Together these used 61 vCPU-minutes."]}}